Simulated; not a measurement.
{"formula": "CoIr8", "space_group": "I4/mmm", "property": "plasma frequency and Fermi velocity", "method": {"name": "r²SCAN", "program": "The DFT code and BoltzTraP2 26.3.1", "known_error": "In our tests on 28 metals, its plasma frequencies missed the measured ones by 13% in the median and were mostly too high, most of all in the magnets Fe and FeSn, at 1.7 and 2.6 times the measured."}, "notes": ["BoltzTraP2 interpolated the bands from 9826 irreducible k-points. The sums over the Fermi surface are at 300 K, without spin–orbit coupling. The plasma frequency is Drude's, unscreened. All electrons are taken to have one mean free path λ, which isn't calculated. Correlations that make electrons heavier are left out.", "These are the figures of the magnetic order that is given, and can change much with that order.", "The remaining notes are on the crystal's structure and ground state.", "r²SCAN puts the magnetic metals Cr, Fe and Co too low in energy beside many of their compounds, so one that has been made can seem unstable, most of all where that element is among its competing phases.", "r²SCAN can give a metal moments that are too large, or that the real one lacks, and can choose the wrong order."], "values": {"plasma_frequency_eV": 4.79, "rms_fermi_velocity_1e5_m_per_s": 3.66, "resistivity_times_mean_free_path_1e-16_ohm_m2": 8.67, "lowest_plasma_frequency_eV": 4.68, "highest_plasma_frequency_eV": 5.03, "resistivity_times_mean_free_path_along_best_axis_1e-16_ohm_m2": 7.65, "resistivity_times_mean_free_path_along_worst_axis_1e-16_ohm_m2": 9.28}, "structure": {"cell": {"a": 8.096, "c": 3.819}, "sites": [["Co", "2a", 0, 0, 0], ["Ir", "8h", 0.3339, 0.3339, 0], ["Ir", "8i", 0.3319, 0, 0]], "relaxed_in": "r²SCAN", "starting_structure": "a calculated one from the Alexandria database"}, "ground_state": {"method": "r²SCAN", "program": "dft", "energy_above_hull_meV_per_atom": 25, "magnetic_order": "antiferromagnetic"}, "notes_on_the_results": {"notes": ["The plasma frequency is 4.68 eV in the ab plane and 5.03 along c, with a root mean square of 4.79.", "The resistivity times λ is 9.28 × 10⁻¹⁶ Ω m² in the ab plane and 7.65 along c, with a harmonic mean of 8.67."]}, "run_times": {"this_property": ["r²SCAN single point with band energies, 67 runs (18 atoms, 350 k-points, spin-polarised): from 21 s (bands at 42 k-points) to 78 s (bands at 298 k-points) on 16 vCPUs, summing to 52 min.", "BoltzTraP2, band interpolation and Boltzmann transport, 5 runs (18 atoms): from 5 s (34 bands, 42 irreducible k-points) to 29 s (36 bands, 1,377 irreducible k-points) on 4 vCPUs (Intel Xeon), summing to 60 s.", "BoltzTraP2, band interpolation and Boltzmann transport, 2 runs (18 atoms, 36 bands): 1.8 min (3,666 irreducible k-points) and 8.1 min (9,826 irreducible k-points) on 32 vCPUs.", "Together these used 19 vCPU-hours."]}}